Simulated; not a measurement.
{"formula": "LaOSe", "space_group": "Cmce", "property": "lattice thermal conductivity", "of": {"temperature_K": 300}, "method": {"name": "the phonons' Boltzmann equation with three-phonon, four-phonon and isotope scattering, and wave-like tunnelling between branches, on forces from r²SCAN", "program": "The DFT code, phono3py 4.13 and FourPhonon 1.3, with our own scripts for the force constants", "known_error": "In our test of r²SCAN near 300 K on 44 crystals that are bonded in three dimensions, it lay typically 13% above single crystals' measured values and 50% above polycrystals', and one in ten was off by a factor of 2."}, "notes": ["The crystal is taken as perfectly ordered, and any mixing of its elements on one kind of site, as in a solid solution, would usually lower the conductivity, and greatly if their masses differ widely.", "The conductivity is a mean over directions, for the perfect lattice as it is at 0 K, whether or not that survives to this temperature.", "The force constants were fitted to the forces in 118 randomly displaced supercells, with Born charges found by perturbation theory with r²SCAN.", "The strongest bonds set the cubic forces' share, which says little of a loosely held atom.", "The carriers' medians are weighted by the heat that each mode carries, and that of the free path needn't be the product of the other two. These medians follow whichever modes still carry the heat, so more scattering can raise them.", "The carriers' speed along a direction is only its part that way, and the figures that name no direction are of the mean.", "Branches are counted from the lowest at each wavevector.", "The phonons' mesh has 810 wavevectors, and a listed mode's share of the heat is that of all its equivalent wavevectors together. The modes nearest Γ also stand for the longer waves that the mesh misses, so their shares, and those of the lowest frequencies, depend on the mesh.", "Tunnelling between branches is in the conductivity, and is left out of the shares of the heat and of the medians.", "Wavevectors q are in the reciprocal axes of the conventional cell."], "values": {"conductivity_W_per_m_K": 2.9, "conductivity_by_axis_W_per_m_K": {"a": 1.7, "b": 3.5, "c": 3.4}, "isotopically_pure_conductivity_W_per_m_K": 2.9, "conductivity_in_100_nm_grains_W_per_m_K": 2.3, "conductivity_by_axis_within_one_100_nm_grain_W_per_m_K": {"a": 1.1, "b": 2.9, "c": 2.8}, "frequency_below_which_heat_is_carried_in_100_nm_grains_cm-1": {"50%": 67, "90%": 316}, "percent_of_heat_by_the_lowest_three_branches_in_100_nm_grains": 52, "lattice_thermal_diffusivity_mm2_per_s": 1.6, "isochoric_heat_capacity_MJ_per_m3_K": 1.79, "heat_carriers": {"median_free_path_nm": 8.1, "median_speed_km_per_s": 2.5, "median_lifetime_ps": 3.7, "percent_of_heat_capacity_that_carries_half_the_heat": 2.6}, "heat_carriers_along_the_best_direction": {"median_speed_km_per_s": 2.2, "median_lifetime_ps": 2.8, "percent_of_heat_capacity_that_carries_half_the_heat": 2.4}, "heat_carriers_along_the_worst_direction": {"median_speed_km_per_s": 1.9, "median_lifetime_ps": 15, "percent_of_heat_capacity_that_carries_half_the_heat": 0.2}, "frequency_below_which_heat_is_carried_cm-1": {"50%": 54, "90%": 302}, "percent_of_heat_by_frequency_cm-1": {"0 to 50": 44, "50 to 100": 29, "100 to 150": 8, "150 to 200": 2, "200 to 250": 0, "250 to 300": 6, "300 to 350": 6, "over 350": 4}, "percent_of_heat_by_branch": {"1": 17, "2": 23, "3": 22, "4": 5, "5": 2, "6": 3, "7 to 36": 29}, "modes_that_carry_the_most_heat": [{"branch": 3, "at": "q = (1/5, 0, 0)", "equivalent_wavevectors": 2, "frequency_cm-1": 22, "speed_km_per_s": 4.5, "lifetime_ps": 98, "percent_of_heat": 4.5}, {"branch": 3, "at": "q = (0, 1/9, 0)", "equivalent_wavevectors": 2, "frequency_cm-1": 30, "speed_km_per_s": 4.8, "lifetime_ps": 40, "percent_of_heat": 3.0}, {"branch": 3, "at": "q = (0, 0, 1/9)", "equivalent_wavevectors": 2, "frequency_cm-1": 30, "speed_km_per_s": 4.8, "lifetime_ps": 41, "percent_of_heat": 2.9}, {"branch": 3, "at": "q = (1/5, 1/9, 1/9)", "equivalent_wavevectors": 8, "frequency_cm-1": 48, "speed_km_per_s": 4.7, "lifetime_ps": 8.3, "percent_of_heat": 1.6}, {"branch": 3, "at": "q = (0, 1/9, 1/9)", "equivalent_wavevectors": 4, "frequency_cm-1": 45, "speed_km_per_s": 5.0, "lifetime_ps": 12, "percent_of_heat": 1.6}, {"branch": 3, "at": "q = (1/5, 0, 1/9)", "equivalent_wavevectors": 4, "frequency_cm-1": 36, "speed_km_per_s": 4.4, "lifetime_ps": 16, "percent_of_heat": 1.5}, {"branch": 1, "at": "q = (1/5, 1/9, 0)", "equivalent_wavevectors": 4, "frequency_cm-1": 20, "speed_km_per_s": 2.6, "lifetime_ps": 47, "percent_of_heat": 1.5}, {"branch": 3, "at": "q = (1/5, 1/9, 0)", "equivalent_wavevectors": 4, "frequency_cm-1": 36, "speed_km_per_s": 4.4, "lifetime_ps": 14, "percent_of_heat": 1.4}], "heat_capacity_weighted_anharmonic_linewidth_percent_of_frequency": 3.3, "cubic_forces_at_classical_thermal_displacements_percent_of_harmonic": 17, "four_phonon_percent_of_heat_carrying_phonons_scattering": 8, "tunnelling_percent_of_conductivity": 8}, "structure": {"cell": {"a": 13.621, "b": 6.086, "c": 6.082}, "sites": [["La", "8d", 0.1666, 0, 0], ["O", "8e", 0.25, 0.2432, 0.25], ["Se", "8f", 0, 0.1385, 0.6392]], "relaxed_in": "r²SCAN", "starting_structure": "a calculated one, made by putting other elements into a structure from the Materials Project or the Crystallography Open Database and relaxing it with the learned potential PET-OMat"}, "ground_state": {"method": "r²SCAN", "program": "dft", "energy_above_hull_meV_per_atom": 29, "magnetic_order": "none"}, "notes_on_the_results": {"notes": ["The conductivity would be 8% higher without four-phonon scattering, and 1% lower in the relaxation-time approximation.", "Our own correction for the longest sound waves, which phono3py's mesh samples poorly, gives 9% of the conductivity.", "The grains' walls are taken to scatter every phonon. The conductivity in grains includes 0.24 W/(m K) of tunnelling, which was calculated again with the walls' scattering added to the modes' widths. The values by axis within one grain include tunnelling.", "Tunnelling isn't calculated again for the mean values without four-phonon scattering and with one isotope of each element, but is held at 0.24 W/(m K).", "By the fitted force constants, the lowest optical mode at Γ is 53 cm⁻¹, with 96% of its kinetic energy on Se; and the lowest mode of the waves that double the cell, at q = (1/2, 1/2, 1/2), is 25 cm⁻¹, with 99% of its kinetic energy on Se. Under 40 cm⁻¹ the fit can be off by tens of cm⁻¹, and can hide a weak instability. A mode can be low because its atoms are heavy, so these shares needn't show which atom is held most loosely.", "A separate calculation of its harmonic spectrum, by frozen waves, found no imaginary mode at its own wavevectors.", "The remaining notes are on the crystal's structure and ground state.", "At its size, the gap in r²SCAN is typically 20 to 40% too narrow, by our tests, and can be under half the real one."]}, "run_times": {"this_property": ["Drawing of randomly displaced supercells: 2 s on 4 vCPUs (AMD EPYC).", "r²SCAN single point, 122 runs: from 10 s (48 atoms, 12 k-points) to 55 s (60 atoms, 18 k-points) on 16 vCPUs, summing to 59 min.", "r²SCAN DFPT permittivity and Born charges with their ground state (12 atoms, 64 k-points, further k-points of its own for the field's response): 47 s on 16 vCPUs (AMD EPYC).", "phono3py and FourPhonon, phonon Boltzmann transport with three-phonon scattering and randomly sampled four-phonon processes, after a fit of force constants to given forces (12 atoms, 810 three-phonon q-points): 6.3 min on 16 vCPUs (AMD EPYC).", "Together these used 18 vCPU-hours."]}}